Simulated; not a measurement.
{"formula": "Cu6VWSe8", "space_group": "F-43m", "property": "electric field gradients and quadrupole couplings", "method": {"name": "r²SCAN", "program": "dft", "known_error": "In our tests on 74 crystals, none a known magnet or with a U, 83 quadrupole couplings lay typically 10% from the measured ones, but small ones can be far off, and in four salts with nearly degenerate d orbitals Fe's Mössbauer splittings were mostly 1.6 to 3 times too large."}, "notes": ["The gradients are for atoms at rest. Vzz is the tensor's principal value of largest size. A coupling is the size of eQVzz/h, for the isotope's tabulated quadrupole moment Q (Stone, IAEA, INDC(NDS)-0833, 2021). A site's number counts its element's sites in the structure's order.", "Spin–orbit coupling is left out, which can move the gradients at and beside W. In our tests it moved some heavy elements' by next to nothing, and Bi's in Bi₂Se₃ by over half.", "We haven't compared a gradient at W with measurement, so the known error doesn't cover it.", "The remaining notes are on the crystal's structure and ground state.", "r²SCAN can choose the wrong magnetic order, or give one to a crystal that really has none."], "caution": "Some of these results are doubtful; see the notes after them.", "values": {"sites": {"Cu": {"Vzz_1e21_V_per_m2": 5.45, "asymmetry": 0.22, "Vzz_axis": "along ⟨110⟩", "isotope": "63Cu", "quadrupole_coupling_size_MHz": 29.0, "highest_NQR_line_MHz": 14.6}, "V": {"Vzz_1e21_V_per_m2": -6.46, "asymmetry": 0.0, "isotope": "51V", "quadrupole_coupling_size_MHz": 8.12, "highest_NQR_line_MHz": 1.74}, "W": {"Vzz_1e21_V_per_m2": -2.12, "asymmetry": 0.0}, "Se1": {"Vzz_1e21_V_per_m2": -5.53, "asymmetry": 0.97}, "Se2": {"Vzz_1e21_V_per_m2": -1.47, "asymmetry": 0.3}}}, "structure": {"cell": {"a": 11.235}, "sites": [["Cu", "24f", 0.2509, 0, 0], ["V", "4a", 0, 0, 0], ["W", "4b", 0.5, 0.5, 0.5], ["Se", "16e", 0.1226, 0.1226, 0.1226], ["Se", "16e", 0.623, 0.623, 0.623]], "relaxed_in": "r²SCAN", "starting_structure": "a calculated one, made by putting other elements into a structure from the Materials Project or the Crystallography Open Database and relaxing it with the learned potential PET-OMat"}, "ground_state": {"method": "r²SCAN", "program": "dft", "energy_above_hull_meV_per_atom": 25, "magnetic_order": "ferromagnetic", "kind_of_order_is_decided_in_this_method": false}, "notes_on_the_results": {"notes": ["By Löwdin's projections, Cu's d orbitals hold 9.74 electrons, and dxy + dx²−y² − (dxz + dyz)/2 − dz² is +0.06, with z along the axis of Vzz. These counts move charge from anions to cations, so they compare only between sites with like neighbours, and to about 0.03 electron. A positive imbalance makes Vzz more positive, but uneven p orbitals, which aren't counted, often outweigh it.", "The gradients are those of the magnetic state, whose order, uneven filling of the orbitals or slight distortion can give a site a gradient or an asymmetry that the structure's symmetry forbids. Where it makes a site's atoms differ, the largest is given. Vzz runs from +4.25 to +5.45 at Cu. An NQR line leaves out the hyperfine field of that order, which would split it.", "Where the asymmetry is near 1, Vzz's sign and axis say little.", "The remaining notes are on the crystal's structure and ground state.", "A distortion to a lower symmetry strains the crystal by up to 0.9% and shifts atoms by up to 0.03 Å, which is averaged out in the structure that is given.", "The ground state's band edges weren't searched for again with spin–orbit coupling, so its gap with that may be too wide.", "Calculated moments can open a gap as narrow as this crystal's in one that is really a metal, as r²SCAN's do in TaSe₂, though a real gap may also be wider."]}, "run_times": {"this_property": ["r²SCAN single point with electric field gradients (32 atoms, 64 k-points, spin-polarised): 2.6 min on 16 vCPUs (AMD EPYC).", "r²SCAN single point (32 atoms, 64 k-points, spin-polarised): 3.4 min on 16 vCPUs (AMD EPYC).", "Together these used 96 vCPU-minutes."]}}